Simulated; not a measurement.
{"formula": "SrIr3Al2", "space_group": "P6/mmm", "property": "relaxed structure and formation energy", "method": {"name": "r²SCAN", "program": "our DFT code", "known_error": "On alloys and other crystals with few anions or none in our tests, it missed measured formation enthalpies by 0.05 eV per atom and volumes by 1.5% on average. Its competing phases and elements may have used any of our builds. Put on one zero, their energies agreed within 0.13 meV per atom in nine of ten, but about one magnetic run in fifty ended in another state."}, "notes": ["A learned potential took the relaxation's first steps, and DFT finished it. No distortion of lower symmetry was looked for, except any that an order of spins or orbitals brings, so the crystal may be unstable against one.", "The values with spin–orbit coupling rest on a further run, with no atom moved. All the others leave it out. In our tests on six compounds, our DFT code and VASP differed by 0.01 eV per atom on average in the coupling's effect on the formation energy.", "The hull is built from a list of measured and predicted phases of these elements, in the same method. Most of those were relaxed by a learned potential and then loosely by DFT, which in a few left the potential's cell as it was.", "In our tests the cohesive energies of 22 transition metals missed by 0.4 eV per atom on average, and a compound carries its elements' errors in proportion.", "The states at the Fermi level are averaged over about 0.1 eV.", "The formation energy is relative to fcc Sr (ferromagnetic in r²SCAN, unlike the real metal; the moments lower that metal by about 8 meV per Sr atom), fcc Ir and fcc Al.", "Our list of phases has no other structure of this formula, so none was compared."], "structure": {"cell": {"a": 5.648, "c": 3.826}, "sites": [["Sr", "1a", 0, 0, 0], ["Ir", "3g", 0.5, 0, 0.5], ["Al", "2c", "1/3", "2/3", 0]], "relaxed_in": "r²SCAN", "before_relaxation": {"source": "a calculated one from the Alexandria database", "space_group": "P6/mmm", "cell": {"a": 5.658, "c": 3.892}, "sites": [["Sr", "1a", 0, 0, 0], ["Ir", "3g", 0.5, 0, 0.5], ["Al", "2c", "1/3", "2/3", 0]]}}, "values": {"formation_energy_eV_per_atom": -0.706, "energy_above_hull_meV_per_atom": 106, "cohesive_energy_eV_per_atom": 5.76, "band_gap_eV": 0.0, "states_at_fermi_level_per_eV_per_atom": 0.54, "unenhanced_sommerfeld_coefficient_mJ_per_K2_per_mol_of_atoms": 1.28, "density_g_per_cm3": 11.28, "volume_Å3_per_atom": 17.62, "magnetic_order": "none", "formation_energy_with_spin_orbit_eV_per_atom": -0.691, "band_gap_with_spin_orbit_eV": 0.0, "states_at_fermi_level_with_spin_orbit_per_eV_per_atom": 0.63, "dimensions_of_bonding": 3, "is_polar": false, "nearest_neighbours_Å": {"Ir–Al": 2.51, "Sr–Al": 3.26}, "neighbours": {"Sr": "6 Al at 3.26 Å, 12 Ir at 3.41 Å and 2 Sr at 3.83 Å", "Ir": "4 Al at 2.51 Å, 4 Ir at 2.82 Å and 4 Sr at 3.41 Å", "Al": "6 Ir at 2.51 Å, 3 Al at 3.26 Å and 3 Sr at 3.26 Å"}, "lowest_mixture_of_other_formulas": [{"formula": "IrAl", "space_group": "Pm-3m", "share_of_atoms": 0.667, "formation_energy_eV_per_atom": -1.037, "structure_is_from": "the Materials Project"}, {"formula": "SrIr", "space_group": "P6_3/mmc", "share_of_atoms": 0.333, "formation_energy_eV_per_atom": -0.361, "structure_is_by_analogy": true}], "energy_above_that_mixture_meV_per_atom": 106}, "notes_on_the_results": {"notes": ["No lower state came from starting with parallel spins."]}, "run_times": {"relaxation_and_ground_state": ["The learned potential PET-MAD, first guess at the structure, which DFT may not use (6 atoms): 9 s on 4 vCPUs (AMD EPYC).", "Our DFT code, r²SCAN single point, 5 runs (6 atoms): from 7 s (441 k-points, light settings) to 15 s (441 k-points, spin-polarised, light settings) on 4 vCPUs (Intel Xeon), summing to 54 s.", "Our DFT code, r²SCAN relaxation (6 atoms, 490 k-points, 5 steps): 8 s on 4 vCPUs (Intel Xeon).", "Our DFT code, r²SCAN relaxation (6 atoms, 1,053 k-points, 4 steps): 9 s on 16 vCPUs (Intel Xeon).", "Our DFT code, r²SCAN single point with band energies (6 atoms, 490 k-points, bands at 185 k-points): 17 s on 4 vCPUs (Intel Xeon).", "Our DFT code, r²SCAN single point with density of states (6 atoms, 200 k-points, 1,600-point k-mesh for the density of states): 6 s on 4 vCPUs (Intel Xeon).", "Our DFT code, r²SCAN+SOC single point with density of states (6 atoms, 200 k-points, 1,600-point k-mesh for the density of states): 13 s on 16 vCPUs (Intel Xeon).", "Together these used 12 vCPU-minutes."]}}